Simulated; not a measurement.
{"formula": "C3H3NOS2", "space_group": "P2_1/c", "property": "orbital make-up of the electronic states", "method": {"name": "r²SCAN+rVV10, with Löwdin's projections of the states", "program": "our DFT code", "known_error": "In our tests on 61 crystals, our DFT code and VASP agreed within 0.05 eV on a centre and 1 point on a share nine times in ten, but another choice of orbitals often changes a share by 10 to 60% of itself, and typically moves a centre by 0.1 eV, or by 0.3 for an early metal's d and 0.7 for a metal's p."}, "notes": ["Our DFT code projects the states on free atoms' orbitals, made orthogonal by Löwdin's method, and our own script averages over energy, so counts and shares are approximate.", "A shell's centre is the mean energy of the middle 80% of its filled states, over all its element's atoms, and its marks are the means around their 10% and 90% points. Its count includes its share of the bonds, so a formally empty shell has one too.", "Energies are from the valence-band top, and states are counted down to −12 eV. A shell may have gaps between its marks, so its centre is a mean and needn't be a level. Weight in a distant band can pull a mark far out, and the centre too.", "The shares of the highest filled and the lowest empty state are means over any states that are degenerate with them. Those within 0.3 eV can differ, since a flatter band nearby can outweigh that state.", "The rest of the states lies in shells that aren't named, such as most elements' outer s, or in no orbital, as between the atoms.", "The remaining notes are on the crystal's structure and ground state.", "In a crystal of molecules, the gap in r²SCAN+rVV10 was typically 35 to 45% narrower than by G₀W₀ in our tests."], "caution": "Some of these results are doubtful; see the notes after them.", "structure": {"cell": {"a": 7.147, "b": 7.484, "c": 10.767, "beta": 117.21}, "sites": [["C", "4e", 0.0051, 0.1247, 0.3646], ["C", "4e", 0.2293, 0.6625, 0.6281], ["C", "4e", 0.384, 0.7087, 0.2304], ["H", "4e", 0.0978, 0.1405, 0.9849], ["H", "4e", 0.4825, 0.7245, 0.8294], ["H", "4e", 0.486, 0.6556, 0.1884], ["O", "4e", 0.2783, 0.5256, 0.5885], ["N", "4e", 0.0262, 0.7187, 0.5828], ["S", "4e", 0.2316, 0.5325, 0.2548], ["S", "4e", 0.2381, 0.0345, 0.4096]], "relaxed_in": "r²SCAN+rVV10", "starting_structure": "a measured one from the Crystallography Open Database"}, "values": {"filled_shells": {"C 2p": {"electrons_per_atom": 2.3, "centre_eV": -5.81, "lower_mark_eV": -9.6, "upper_mark_eV": -3.2}, "H 1s": {"electrons_per_atom": 0.6, "centre_eV": -6.68, "lower_mark_eV": -10.4, "upper_mark_eV": -3.6}, "O 2p": {"electrons_per_atom": 4.6, "centre_eV": -3.96, "lower_mark_eV": -7.3, "upper_mark_eV": -1.4}, "N 2p": {"electrons_per_atom": 3.7, "centre_eV": -6.75, "lower_mark_eV": -10.6, "upper_mark_eV": -1.4}, "S 3p": {"electrons_per_atom": 4.0, "centre_eV": -2.15, "lower_mark_eV": -5.9, "upper_mark_eV": -0.1}}, "shares_within_0.3_eV_of_the_valence_band_top_percent": {"S 3p": 91, "C 2p": 2, "N 2p": 2, "O 2p": 2, "H 1s": 1, "the rest": 2}, "shares_within_0.3_eV_of_the_conduction_band_bottom_percent": {"C 2p": 49, "S 3p": 31, "O 2p": 8, "H 1s": 4, "N 2p": 2, "the rest": 6}, "shares_of_the_highest_filled_state_percent": {"S 3p": 92, "N 2p": 3, "C 2p": 2, "H 1s": 1, "the rest": 1}, "shares_of_the_lowest_empty_state_percent": {"C 2p": 49, "S 3p": 31, "O 2p": 10, "H 1s": 5, "N 2p": 1, "the rest": 4}}, "ground_state": {"method": "r²SCAN+rVV10", "program": "our DFT code", "energy_above_hull_meV_per_atom": 171, "magnetic_order": "none"}, "notes_on_the_results": {"notes": ["What a shell has below the lowest energy that is counted, as in the 2s bands of N, O and F, is left out, so its count can be short. That limit may run through a band here, so the marks and centres of H 1s and N 2p may depend on it."]}, "run_times": {"this_property": ["Our DFT code, r²SCAN+rVV10 single point with density of states (40 atoms, 48 k-points, 384-point k-mesh for the density of states): 53 s on 16 vCPUs (AMD EPYC)."]}}